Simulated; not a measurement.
{"formula": "LaCo2Al3", "space_group": "Cmcm", "property": "Bader charges", "method": {"name": "r²SCAN, with Bader's analysis of the density", "program": "our DFT code", "known_error": "In our tests on over 100 crystals, our DFT code's and VASP's mean charges of an element differed by 0.01 e in the median, and by about 0.3 e at most, in perchlorates, where our DFT code's match a calculation with all the electrons."}, "notes": ["Sites are numbered by element in the order of the structure's list, and are given only where an element's atoms differ by 0.05 e or more.", "A Bader charge is not an oxidation state: in a salt it's usually smaller, and in an alloy it also counts how the atoms share the space.", "Our own script averages the atoms' charges, and gives any maximum of the density on a bond between two like atoms of a non-metal or metalloid to those atoms.", "Electrons between the atoms, as in an electride, count as an atom's unless the density has a maximum there.", "The remaining notes are on the crystal's structure and ground state.", "r²SCAN puts the magnetic metals Cr, Fe and Co too low in energy beside many of their compounds, so one that has been made can seem unstable, most of all where that element is among its competing phases.", "r²SCAN can give a metal moments that are too large, or that the real one lacks, and can choose the wrong order."], "values": {"mean_charges_e": {"La": 1.26, "Co": -2.27, "Al": 1.09}, "charges_of_unlike_sites_e": {"Al1": 1.14, "Al2": 1.07}, "mean_basin_volumes_Å3": {"La": 23.2, "Co": 22.7, "Al": 11.1}}, "structure": {"cell": {"a": 10.264, "b": 7.944, "c": 5}, "sites": [["La", "4c", 0, 0.1518, 0.25], ["Co", "8e", 0.2979, 0, 0], ["Al", "4c", 0, 0.5634, 0.25], ["Al", "8g", 0.1974, 0.7737, 0.25]], "relaxed_in": "r²SCAN", "starting_structure": "a calculated one from the Alexandria database"}, "ground_state": {"method": "r²SCAN", "program": "our DFT code", "energy_above_hull_meV_per_atom": 56, "magnetic_order": "antiferromagnetic"}, "run_times": {"this_property": ["Our DFT code, r²SCAN single point with Bader charges (12 atoms, 480 k-points, spin-polarised): 70 s on 16 vCPUs (Intel Xeon)."]}}